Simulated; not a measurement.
{"formula": "HgIn2Te4", "space_group": "I-4", "property": "the gap and the moments in a hybrid functional", "method": {"name": "a hybrid functional, starting from the crystal as relaxed in r²SCAN+rVV10", "program": "dft", "settings": {"hybrid": "r2SCAN0"}, "run_in": "r²SCAN0", "as_run": ["The DFT code calculated the crystal as relaxed in r²SCAN+rVV10, with no atom moved, in r²SCAN0, which has 25% exact exchange at every range, with the rest of exchange and correlation from r²SCAN."], "in_general": "Bands and any moments are made self-consistent in the hybrid from the ground state's magnetic order, with atoms held and without spin–orbit coupling. The less a crystal screens, the more exact exchange it needs. In our tests against 125 nonmagnetic solids' measured gaps, HSE06 was mostly nearer where PBE0 gave under 5 eV, which averaged 0.5 too wide. PBE0 was nearer above. Beyond 6.5 eV both fell short. The DFT code gives the levels and the moments, and our own scripts find the band edges among them.", "caveats": ["Spin–orbit coupling, which is left out, may narrow this gap. In our tests on 257 tellurides, pooled over methods from PBE and r²SCAN to hybrids and G₀W₀, it took 0.2 eV off the gap in the median, and up to 0.6.", "Two orderings of Hg and In have been reported. This is the one in I-4, and the one in I-42m is calculated apart."]}, "notes": ["The DFT code calculated the crystal as relaxed in r²SCAN+rVV10, with no atom moved, in r²SCAN0, which has 25% exact exchange at every range, with the rest of exchange and correlation from r²SCAN."], "values": {"band_gap_by_r²SCAN0_in_eV": 2.12}, "structure": {"cell": {"a": 6.284, "c": 12.457}, "sites": [["Hg", "2a", 0, 0, 0], ["In", "2b", 0, 0, 0.5], ["In", "2c", 0, 0.5, 0.25], ["Te", "8g", 0.2221, 0.2732, 0.6383]], "relaxed_in": "r²SCAN+rVV10", "starting_structure": "a measured one from the Crystallography Open Database"}, "notes_on_the_results": {"notes": ["Band gap (r²SCAN0): 2.12 eV, direct, at Γ. Spin–orbit coupling, which is left out, may narrow this gap. In our tests on 257 tellurides, pooled over methods from PBE and r²SCAN to hybrids and G₀W₀, it took 0.2 eV off the gap in the median, and up to 0.6. r²SCAN+rVV10's own gap is 0.96 eV, and direct."]}, "run_times": {"this_calculation": ["r²SCAN0 single point (7 atoms, 75 k-points): 32 s on 16 vCPUs (AMD EPYC).", "r²SCAN0 single point with band energies (7 atoms, 75 k-points, bands at 2 k-points): 34 s on 16 vCPUs (AMD EPYC).", "Together these used 18 vCPU-minutes."]}}